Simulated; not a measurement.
{"formula": "La3Mg3Pt2Cu", "space_group": "P-62m", "property": "electric field gradients and quadrupole couplings", "method": {"name": "r²SCAN", "program": "dft", "known_error": "These runs use's own PAW data, which differ from the ground state's."}, "notes": ["The gradients are for atoms at rest. Vzz is the tensor's principal value of largest size. A coupling is the size of eQVzz/h, for the isotope's tabulated quadrupole moment Q (Stone, IAEA, INDC(NDS)-0833, 2021).", "Spin–orbit coupling is left out, which can move the gradients at and beside Pt. In our tests it moved some heavy elements' by next to nothing, and Bi's in Bi₂Se₃ by over half.", "We haven't compared a gradient at Pt with measurement, so the known error doesn't cover it."], "caution": "Some of these results are doubtful; see the notes after them.", "structure": {"cell": {"a": 7.702, "c": 4.137}, "sites": [["La", "3f", 0.4193, 0, 0], ["Mg", "3g", 0.7653, 0, 0.5], ["Pt", "2d", "1/3", "2/3", 0.5], ["Cu", "1a", 0, 0, 0]], "relaxed_in": "r²SCAN", "starting_structure": "a guess, made by putting other elements into another crystal's structure, and relaxing or resizing it with learned potentials"}, "values": {"sites": {"La": {"Vzz_1e21_V_per_m2": -5.41, "asymmetry": 0.15, "isotope": "139La", "quadrupole_coupling_size_MHz": 26.9, "highest_NQR_line_MHz": 5.76}, "Mg": {"Vzz_1e21_V_per_m2": 0.42, "asymmetry": 0.68, "isotope": "25Mg", "quadrupole_coupling_size_MHz": 2.01, "highest_NQR_line_MHz": 0.56}, "Pt": {"Vzz_1e21_V_per_m2": 27.2, "asymmetry": 0.0, "Vzz_axis": "along c"}, "Cu": {"Vzz_1e21_V_per_m2": 0.77, "asymmetry": 0.0, "isotope": "63Cu", "quadrupole_coupling_size_MHz": 4.08, "highest_NQR_line_MHz": 2.04}}}, "ground_state": {"method": "r²SCAN", "program": "dft", "energy_above_hull_meV_per_atom": 0, "magnetic_order": "none"}, "notes_on_the_results": {"notes": ["By Löwdin's projections in the DFT code, Pt's d orbitals hold 9.09 electrons, and dxy + dx²−y² − (dxz + dyz)/2 − dz² is +0.04, with z along the axis of Vzz. These counts move charge from anions to cations, so they compare only between sites with like neighbours, and to about 0.03 electron. A positive imbalance makes Vzz more positive, but uneven p orbitals, which aren't counted, often outweigh it.", "The gradient at Pt is what is left of large parts that cancel.", "At La, Mg and Cu, a coarser mesh of k-points may change the gradient by up to a quarter, or by 0.04 × 10²¹ V/m² where it is small."]}, "run_times": {"this_property": ["r²SCAN single point with electric field gradients (9 atoms, 2,420 k-points): 2.2 min on 4 vCPUs (Intel Xeon).", "r²SCAN single point with electric field gradients on a coarser k-mesh as a check (9 atoms, 1,215 k-points): 54 s on 4 vCPUs (Intel Xeon).", "r²SCAN single point (9 atoms, 588 k-points): 42 s on 4 vCPUs (AMD EPYC).", "Together these used 15 vCPU-minutes."]}}